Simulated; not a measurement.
{"formula": "AuGeTe4", "space_group": "C2/m", "property": "orbital make-up of the electronic states", "method": {"name": "r²SCAN+rVV10, with Löwdin's projections of the states", "program": "our DFT code", "known_error": "In our tests on 61 crystals, our DFT code and VASP agreed within 0.05 eV on a centre and 1 point on a share nine times in ten, but another choice of orbitals often changes a share by 10 to 60% of itself, and typically moves a centre by 0.1 eV, or by 0.3 for an early metal's d and 0.7 for a metal's p."}, "notes": ["Our DFT code projects the states on free atoms' orbitals, made orthogonal by Löwdin's method, and our own script averages over energy, so counts and shares are approximate.", "A shell's centre is the mean energy of the middle 80% of its filled states, over all its element's atoms, and its marks are the means around their 10% and 90% points. Its count includes its share of the bonds, so a formally empty shell has one too.", "Energies are from the Fermi level, and states are counted down to −12 eV, or −17 for Ge 4s, Ge 4p, Te 5s and Te 5p. A shell may have gaps between its marks, so its centre is a mean and needn't be a level. Weight in a distant band can pull a mark far out, and the centre too.", "Densities of states are of both spins, and are converged to about 5%, except beside narrow peaks and in dips. Those at the Fermi level are averaged over about 0.1 eV, so beside a steep edge they take in its tail.", "The rest of the states lies in shells that aren't named, such as most elements' outer s, or in no orbital, as between the atoms. Most metals' empty p shells aren't projected on, so their neighbours' counts and shares take in part of that weight.", "These states are calculated without spin–orbit coupling, which would split Au 5d and Te 5p."], "values": {"filled_shells": {"Au 5d": {"electrons_per_atom": 9.5, "centre_eV": -5.01, "lower_mark_eV": -6.0, "upper_mark_eV": -3.3}, "Ge 4s": {"electrons_per_atom": 1.7, "centre_eV": -8.2, "lower_mark_eV": -12.5, "upper_mark_eV": -2.4}, "Ge 4p": {"electrons_per_atom": 2.5, "centre_eV": null, "lower_mark_eV": null, "upper_mark_eV": -1.2}, "Te 5s": {"electrons_per_atom": 1.9, "centre_eV": -11.55, "lower_mark_eV": -13.1, "upper_mark_eV": -6.1}, "Te 5p": {"electrons_per_atom": 4.1, "centre_eV": -3.33, "lower_mark_eV": -6.7, "upper_mark_eV": -0.7}}, "states_at_the_fermi_level_per_eV_per_atom": 0.48, "mean_states_per_eV_per_atom_in_ranges_from_the_fermi_level": {"−1.5 to 0 eV": 0.5, "−0.3 to 0 eV": 0.49, "0 to 0.3 eV": 0.49, "0 to 1.5 eV": 0.48}, "shares_at_the_fermi_level_percent": {"Te 5p": 75, "Au 5d": 6, "Ge 4p": 6, "Ge 4s": 5, "Te 5s": 3, "the rest": 6}, "states_at_the_fermi_level_per_eV_per_atom_of_its_element": {"Au 5d": 0.17, "Ge 4s": 0.14, "Ge 4p": 0.17, "Te 5s": 0.023, "Te 5p": 0.54}}, "structure": {"cell": {"a": 12.909, "b": 4.185, "c": 7.119, "beta": 124.32}, "sites": [["Au", "2a", 0, 0, 0], ["Ge", "2d", 0, 0.5, 0.5], ["Te", "4i", 0.1421, 0, 0.8226], ["Te", "4i", 0.3492, 0, 0.6801]], "relaxed_in": "r²SCAN+rVV10", "starting_structure": "a calculated one from the Alexandria database"}, "ground_state": {"method": "r²SCAN+rVV10", "program": "our DFT code", "energy_above_hull_meV_per_atom": 48, "magnetic_order": "none"}, "notes_on_the_results": {"notes": ["Part of Ge 4p lies far down, among the s bands, which pull its lower mark down to −11.8 eV, and can pull its centre too, which comes out at −4.34 eV, so neither is given as a value.", "Within 1.5 eV of the Fermi level the density of states, per eV and atom and averaged over about 0.1 eV, is highest (0.59) at the lower end of that range. Within 1.5 eV of the Fermi level it is lowest (0.43) at the upper end of that range."]}, "run_times": {"this_property": ["Our DFT code, r²SCAN+rVV10 single point with density of states (6 atoms, 10×10×10 k-mesh, 18×18×18 k-mesh for the density of states): 98 s on 16 vCPUs (Intel Xeon)."]}}